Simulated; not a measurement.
{"material": "amorphous InGaZnO₄", "defect": "Te in place of Ga", "method": "These results are calculated by density functional theory, in the hybrid HSE06 unless a key names another functional. The film is modelled by 6 periodic cells, with no surface, which were chosen from 8 for a low energy and a wide gap. First the learned potential PET-MAD-S 1.6 quenched them from the melt at about 60 K/ps, with springs to keep hot anions from pairing. r²SCAN then aged each by keeping whichever of over 100 local disturbances lowered it, and r²SCAN+rVV10 relaxed it to zero stress. Plain r²SCAN then relaxed its atoms once more. Each site is a random Ga atom of a cell. The film only relaxes about the defect, and isn't melted or annealed with it, so an impurity that was there during growth may be bonded otherwise. Our plane-wave PAW DFT code relaxed each charge at fixed volume and spin, first in r²SCAN (500 eV) from distorted starts and from the neighbouring charges' structures, and then in HSE06 (450 eV) from the best of those, at the k-point (¼, ¼, ¼), with Γ too for the band edges. Spin–orbit coupling and zero-point motion are left out. Charged cells have Kumagai and Oba's correction, and vertical levels that of Gake et al., both in our own code, with the film's dielectric constants from perturbation theory in r²SCAN, at Γ in one to three of its cells.", "known_error": "In our tests, mostly on vacancies, H and main-group guests in oxides and nitrides, a site's thermodynamic level in HSE06 moved by 0.05 eV in VASP at the same structures (root mean square), by 0.2 in a cell four times as large, and by 0.2 with 60% more starts, which moved a mean of six sites by 0.1. Most hardly moved, and a few by 1 eV or more. Those starts moved HSE06's vertical levels by 0.4 eV, and formation energies in both HSE06 and r²SCAN by 0.2, apart from two sites in Si₃N₄. Where we compared them, HSE06's gaps of such cells lay from about 1.5 eV under measured ones (SiO₂ and AlN) to about 1 over (Nb₂O₅), so whether a level near an edge is in a real film's gap isn't settled.", "check_against_measurements": "In HSE06, eleven vertical levels in amorphous oxides were 0.9 eV from measured absorption, photoemission and detrapping energies (root mean square), which misses our bar of 0.6, though an absorption also has the attraction that these leave out. The error in a change was 1.2 eV, against 2.1 for predicting none. HSE06's thermodynamic levels in two silicate glasses failed against redox potentials in melts: under 80% of pairs were in order, and changes were worse than predicting none. A melt compensates each charge and these cells don't, and the errors follow the defect's charge, by about 1 eV for each unit.", "definitions": "A level is the Fermi level at which two relaxed charges are equal in energy, whatever barrier lies between them. A vertical level keeps the atoms of its first charge, and has no attraction between electron and hole. Each method's edges are its own highest filled and lowest empty levels of the same cell with nothing added. They can be tail states, and they and the film's own traps can lie on the miscoordinated atoms that a fast quench leaves. U is the level at which a charge gains an electron less that at which it loses one. It is given only at sites where every carrier is on or beside the defect, and the spin on the Te changes in both steps with no bond between anions made or broken, so its mean needn't be the difference of the mean levels. A carrier counts as spread if under about half of it lies in a sphere of 15 atoms' volume. So small a cell can't hold a shallow, hydrogen-like state. A state with no unpaired electron is spin-restricted. Each method has its own state of each charge, which is the lowest that it found, except that one with a spread carrier has to be 0.7 eV lower to count, and one with a carrier trapped elsewhere 0.5 eV. Charges that weren't tried can be lower, as the film itself can trap further carriers. A bond is any contact within 0.45 Å of the covalent radii's sum that no third atom bridges at over 80°. Formation energies have the Fermi level at the method's own valence edge, and exchange atoms with trigonal Te and α-Ga. They leave out what the glass itself gained, where undoing the defect shows a gain. If the Te held all the change, its formal valence would be the charge plus 3. An atom's spin or share is that in its Voronoi cell.", "charges_tried": ["+3", "+2", "+1", "0"], "site": "4 of 6", "place_angstrom": [3.78, 9.61, 0.17], "bonds_of_the_Ga_that_was_there_in_r2scan": "O at 1.81, O at 1.82, O at 1.85, O at 1.91 Å", "the_host_cells_atoms_by_number_of_bonds_in_r2scan": {"Ga": {"4": 9, "5": 5, "6": 1}, "In": {"5": 5, "6": 10}, "O": {"3": 24, "4": 36}, "Zn": {"4": 11, "5": 4}}, "structure_before_relaxing_made_from_the_r2scan_host": {"lattice_angstrom": [[10.903, -0.011, -0.027], [-0.012, 10.698, -0.102], [-0.027, -0.1, 10.955]], "positions_angstrom": {"Ga1": [5.69, 5.49, 4.15], "Ga2": [9.83, 1.01, 4.79], "Ga3": [9.52, 4.23, 11.1], "Ga4": [4.11, -0.54, 3.29], "Ga5": [2.34, 6.7, 9.95], "Ga6": [9.78, 8.36, 5.24], "Ga7": [8.16, 7.44, -0.08], "Ga8": [10.02, 4.22, 5.88], "Ga9": [1.46, 1.82, 6.13], "Ga10": [1.55, 4.39, 7.52], "Ga11": [-0.01, 6.71, 0.47], "Ga12": [7.14, 2.9, 5.71], "Ga13": [5.01, 8.21, 5.47], "Ga14": [5.27, 1.11, 8.09], "In15": [8.59, 1.51, 8.51], "In16": [2.72, 9.09, 8.07], "In17": [6.26, 4.55, 12.26], "In18": [7.21, 10.22, 10.59], "In19": [3.75, 6.66, 1.92], "In20": [1.58, 0.93, 1.96], "In21": [7.14, 10.53, 5.3], "In22": [9.68, 1.56, 0.81], "In23": [7.26, 4.57, 8.95], "In24": [11.16, 9.44, 10.3], "In25": [0.88, 8.36, 2.6], "In26": [9.12, 5.59, 3.28], "In27": [4.13, 5.8, 7.1], "In28": [4.2, 4.17, -1.23], "In29": [3.87, 2.98, 3.33], "O30": [9.85, 7.59, 10.16], "O31": [3.21, 2.49, 10.66], "O32": [10.76, 5.06, 7.33], "O33": [8.02, 0.63, 1.49], "O34": [9.54, 3.87, 1.92], "O35": [7.96, 1.67, 4.49], "O36": [6.08, 3.6, 10.45], "O37": [9.01, 0.54, 6.68], "O38": [3.69, 0.23, 8.37], "O39": [5.23, 7.38, 3.78], "O40": [9.3, 10.7, 9.89], "O41": [10.69, 9.85, 1.39], "O42": [1.63, 2.57, 7.81], "O43": [3.7, 7.79, 6.78], "O44": [4.45, 4.93, 2.85], "O45": [3.91, 9.66, 4.97], "O46": [2.21, 10.51, 0.02], "O47": [7.72, 8.63, 1.25], "O48": [5.56, 3.63, 4.93], "O49": [2.52, 4.99, 6.0], "O50": [9.61, 8.48, 7.1], "O51": [2.04, 9.99, 3.12], "O52": [8.32, 4.37, 5.25], "O53": [5.74, 2.71, 2.07], "O54": [2.07, 6.73, 3.03], "O55": [0.3, 5.04, -0.19], "O56": [-0.04, 4.95, 4.36], "O57": [3.71, 8.11, 9.82], "O58": [3.05, 5.4, 11.16], "O59": [10.59, 1.43, 3.07], "O60": [8.25, 6.23, 7.98], "O61": [0.65, 8.06, 4.85], "O62": [8.11, 5.48, 10.88], "O63": [6.79, 0.59, 8.94], "O64": [1.24, 7.59, 8.7], "O65": [5.65, 6.68, 0.85], "O66": [0.68, 2.01, 0.3], "O67": [3.73, 1.06, 2.41], "O68": [1.96, 3.17, 2.44], "O69": [5.79, 6.15, 5.9], "O70": [6.55, 8.85, 6.33], "O71": [7.79, 3.18, 7.49], "O72": [5.41, 5.67, 8.77], "O73": [10.7, 2.55, 5.58], "O74": [2.7, 5.26, 8.66], "O75": [1.02, 10.36, 8.58], "O76": [4.71, 2.93, 8.02], "O77": [8.9, 2.84, 10.13], "O78": [7.13, 5.43, 2.98], "O79": [0.73, 0.15, 5.84], "O80": [7.06, 8.27, 9.62], "O81": [9.15, 9.87, 4.26], "O82": [2.93, 2.13, 5.09], "O83": [6.08, 10.27, 3.39], "O84": [8.66, 7.05, 4.75], "O85": [10.09, 7.01, 2.05], "O86": [5.94, 1.32, 6.31], "O87": [4.17, 8.82, 1.79], "O88": [1.47, 7.77, 0.44], "O89": [5.23, 10.69, 0.02], "Zn90": [7.69, 8.19, 7.76], "Zn91": [10.29, 6.86, 8.16], "Zn92": [1.55, 6.1, 4.72], "Zn93": [0.2, 3.35, 3.21], "Zn94": [1.78, 3.77, 0.58], "Zn95": [10.51, 10.23, 7.29], "Zn96": [5.43, 7.18, 9.97], "Zn97": [4.33, 2.7, 6.2], "Zn98": [8.96, 9.74, 2.29], "Zn99": [1.98, 9.57, 5.04], "Zn100": [7.74, 6.07, 6.13], "Zn101": [6.83, 1.35, 2.84], "Zn102": [2.18, 1.23, 9.48], "Zn103": [4.72, 1.74, 0.7], "Zn104": [6.16, 8.3, 2.34], "Te105": [3.78, 9.61, 0.17]}}, "gap_in_hse06_ev": 2.78, "gap_in_r2scan_ev": 1.63, "levels": [{"charges": "+3/+2", "above_valence_edge_in_hse06_ev": 1.63, "below_conduction_edge_in_hse06_ev": 1.15, "above_valence_edge_in_r2scan_ev": 0.67}, {"charges": "+2/+1", "above_valence_edge_in_hse06_ev": 1.12, "below_conduction_edge_in_hse06_ev": 1.66, "above_valence_edge_in_r2scan_ev": 0.32}, {"charges": "+1/0", "above_valence_edge_in_hse06_ev": 3.69, "below_conduction_edge_in_hse06_ev": -0.91, "above_valence_edge_in_r2scan_ev": 2.79, "notes_on_hse06": ["Here it lies above the conduction edge, so charge 0 is at best metastable."]}, {"charges": "+3/+1", "above_valence_edge_in_hse06_ev": 1.38, "below_conduction_edge_in_hse06_ev": 1.41, "above_valence_edge_in_r2scan_ev": 0.49}], "vertical_levels": [{"from_charge": "+2", "to_charge": "+3", "above_valence_edge_in_hse06_ev": 0.13, "below_conduction_edge_in_hse06_ev": 2.66}, {"from_charge": "+2", "to_charge": "+1", "above_valence_edge_in_hse06_ev": 2.49, "below_conduction_edge_in_hse06_ev": 0.29}, {"from_charge": "+1", "to_charge": "+2", "above_valence_edge_in_hse06_ev": -0.26, "below_conduction_edge_in_hse06_ev": 3.05, "notes_on_hse06": ["Here it lies within the valence band."]}, {"from_charge": "0", "to_charge": "+1", "above_valence_edge_in_hse06_ev": 1.1, "below_conduction_edge_in_hse06_ev": 1.69}], "u_by_charge_in_hse06_ev": {"+2": -0.51, "+1": 2.57}, "states_in_hse06": [{"charge": "+3", "unpaired_electrons": 0, "lowest_of_the_charges_tried_at_fermi_levels": "below 1.38 eV", "formation_energy_in_r2scan_ev": 0.98, "correction_included_in_hse06_ev": 1.55, "bonds_of_the_added_Te": "O at 1.80, O at 1.84, O at 1.89, O at 1.91, O at 1.98 Å", "unpaired_electrons_tried_in_either_method": [0, 2], "starts": {"HSE06": 1, "r²SCAN": 15}, "largest_force_ev_per_angstrom": 0.011, "relaxed_positions_of_atoms_that_moved_over_0.15_angstrom": {"Ga2": [9.65, 1.1, 4.79], "Ga9": [1.52, 1.72, 6.24], "Ga14": [5.36, 0.95, 8.21], "In16": [2.43, 9.18, 7.82], "In18": [7.4, 10.17, 10.63], "In20": [1.56, 0.98, 2.11], "In21": [7.0, 10.49, 5.21], "In27": [4.03, 5.92, 7.05], "O37": [9.19, 0.62, 6.71], "O38": [3.99, -0.32, 8.95], "O43": [3.62, 7.91, 6.69], "O45": [4.05, 9.67, 4.84], "O46": [2.35, 10.54, 0.11], "O63": [6.89, 0.44, 8.97], "O71": [7.6, 3.09, 7.56], "O72": [5.36, 5.58, 8.65], "O75": [0.99, 10.43, 8.83], "O76": [4.47, 2.55, 8.16], "O79": [1.41, -0.14, 6.42], "O86": [5.88, 1.16, 6.4], "O87": [4.23, 8.95, 1.44], "O89": [5.37, 10.89, 0.12], "Zn94": [1.87, 3.91, 0.7], "Zn96": [5.48, 6.99, 9.95], "Zn97": [4.37, 2.56, 6.27], "Zn99": [2.12, 9.44, 4.93], "Zn102": [1.7, 1.53, 9.65], "Zn103": [4.64, 1.99, 0.78], "Te105": [3.94, 9.79, -0.26]}}, {"charge": "+2", "unpaired_electrons": 1, "carriers": "on or beside the defect", "formation_energy_in_r2scan_ev": 1.65, "correction_included_in_hse06_ev": 0.77, "bonds_of_the_added_Te": "O at 1.82, O at 1.90, O at 2.02, O at 2.08, O at 2.09 Å", "atoms_with_most_spin": [{"atom": "Te105", "spin": 0.27}, {"atom": "O57", "spin": 0.2, "from_the_added_atom_angstrom": 2.1, "bonds": "Ga at 1.93, Zn at 2.00, Te at 2.08, In at 2.37 Å"}, {"atom": "O89", "spin": 0.15, "from_the_added_atom_angstrom": 1.9, "bonds": "Te at 1.90, Zn at 1.94, In at 2.16 Å"}, {"atom": "O87", "spin": 0.13, "from_the_added_atom_angstrom": 2.0, "bonds": "Ga at 2.00, Te at 2.02, Zn at 2.20, In at 2.32 Å"}], "unpaired_electrons_tried_in_either_method": [1], "starts": {"HSE06": 1, "r²SCAN": 15}, "largest_force_ev_per_angstrom": 0.021, "relaxed_positions_of_atoms_that_moved_over_0.15_angstrom": {"Ga2": [9.67, 1.09, 4.78], "Ga9": [1.53, 1.68, 6.24], "Ga14": [5.37, 0.96, 8.17], "In16": [2.48, 9.11, 7.89], "In18": [7.39, 10.2, 10.62], "In21": [7.0, 10.49, 5.18], "In24": [11.03, 9.35, 10.36], "In27": [4.01, 5.92, 7.04], "O37": [9.23, 0.61, 6.7], "O38": [4.04, -0.27, 8.83], "O43": [3.54, 7.87, 6.59], "O45": [4.08, 9.69, 4.85], "O46": [2.52, 10.54, 0.08], "O57": [3.62, 7.93, 9.59], "O63": [6.91, 0.43, 8.92], "O66": [0.74, 1.9, 0.38], "O71": [7.66, 3.11, 7.55], "O72": [5.35, 5.58, 8.62], "O73": [10.81, 2.43, 5.56], "O75": [1.02, 10.38, 8.84], "O76": [4.55, 2.61, 8.14], "O79": [1.41, -0.16, 6.42], "O83": [6.13, 10.29, 3.24], "O87": [4.26, 8.94, 1.55], "O89": [5.45, 11.03, 0.19], "Zn94": [1.86, 3.92, 0.69], "Zn96": [5.4, 7.05, 9.88], "Zn99": [2.15, 9.39, 4.97], "Zn102": [1.81, 1.44, 9.67], "Zn103": [4.62, 2.01, 0.8], "Te105": [4.12, 9.75, -0.29]}}, {"charge": "+1", "unpaired_electrons": 0, "carriers": "on or beside the defect", "lowest_of_the_charges_tried_at_fermi_levels": "above 1.38 eV", "formation_energy_in_r2scan_ev": 1.97, "correction_included_in_hse06_ev": 0.26, "bonds_of_the_added_Te": "O at 1.84, O at 1.88, O at 2.02, O at 2.24, Zn at 3.02 Å", "unpaired_electrons_tried_in_either_method": [0, 2], "starts": {"HSE06": 1, "r²SCAN": 30}, "largest_force_ev_per_angstrom": 0.018, "relaxed_positions_of_atoms_that_moved_over_0.15_angstrom": {"Ga2": [9.67, 1.07, 4.78], "Ga5": [2.27, 6.58, 9.79], "Ga9": [1.54, 1.64, 6.2], "Ga14": [5.33, 0.89, 8.14], "In16": [2.53, 9.05, 7.89], "In18": [7.37, 10.2, 10.6], "In21": [6.93, 10.49, 5.15], "In24": [11.04, 9.36, 10.36], "In27": [3.93, 6.08, 7.19], "O32": [10.71, 4.9, 7.34], "O37": [9.29, 0.62, 6.71], "O38": [4.0, -0.28, 8.77], "O42": [1.54, 2.46, 7.86], "O43": [3.34, 7.89, 6.28], "O45": [4.21, 9.8, 4.88], "O46": [2.53, 10.62, 0.15], "O57": [3.7, 7.52, 8.97], "O63": [6.91, 0.45, 8.91], "O64": [1.12, 7.47, 8.55], "O69": [5.63, 6.27, 5.88], "O72": [5.41, 5.47, 8.61], "O73": [10.84, 2.43, 5.5], "O74": [2.62, 5.05, 8.67], "O75": [1.05, 10.33, 8.84], "O76": [4.55, 2.56, 8.15], "O79": [1.41, -0.19, 6.38], "O83": [6.17, 10.31, 3.19], "O87": [4.25, 8.97, 1.67], "O88": [1.51, 7.82, 0.28], "O89": [5.4, 10.93, 0.17], "Zn94": [1.89, 3.91, 0.67], "Zn95": [10.64, 10.17, 7.35], "Zn96": [5.38, 7.03, 9.83], "Zn99": [2.25, 9.3, 5.02], "Zn102": [1.86, 1.4, 9.66], "Zn103": [4.64, 1.95, 0.8], "Te105": [4.06, 9.67, -0.21]}}, {"charge": "0", "unpaired_electrons": 1, "carriers": "on or beside the defect", "formation_energy_in_r2scan_ev": 4.76, "bonds_of_the_added_Te": "O at 1.91, O at 2.05, O at 2.22, O at 2.41 Å", "atoms_with_most_spin": [{"atom": "Te105", "spin": 0.53}, {"atom": "O57", "spin": 0.11, "from_the_added_atom_angstrom": 2.4, "bonds": "Zn at 1.92, Ga at 1.93, In at 2.13, Te at 2.41 Å"}], "other_minima": [{"uncorrected_energy_over_this_in_hse06_ev": -0.3, "unpaired_electrons": 1, "carriers": "some spread over the cell"}], "unpaired_electrons_tried_in_either_method": [1], "starts": {"HSE06": 2, "r²SCAN": 27}, "largest_force_ev_per_angstrom": 0.049, "relaxed_positions_of_atoms_that_moved_over_0.15_angstrom": {"Ga3": [9.89, 3.96, 10.99], "Ga4": [4.31, -0.54, 3.31], "Ga5": [2.05, 6.47, 9.98], "Ga7": [7.98, 7.42, -0.16], "Ga11": [-0.27, 6.83, 0.49], "Ga14": [5.36, 0.86, 8.14], "In16": [2.65, 8.85, 8.08], "In17": [6.47, 4.6, 12.2], "In18": [7.46, 10.24, 10.6], "In20": [1.83, 0.99, 2.28], "In22": [10.16, 1.13, 0.91], "In28": [4.17, 4.04, -1.31], "In29": [3.99, 3.0, 3.45], "O30": [9.66, 7.73, 10.15], "O33": [8.22, 0.68, 1.47], "O34": [9.61, 4.08, 1.87], "O36": [5.97, 3.51, 10.52], "O38": [4.16, -0.41, 8.77], "O40": [9.47, 10.8, 9.85], "O41": [10.49, 9.7, 1.45], "O42": [1.49, 2.51, 7.85], "O43": [3.57, 7.75, 6.61], "O44": [4.33, 4.96, 3.0], "O46": [1.33, 11.12, 0.23], "O51": [2.17, 9.9, 3.09], "O53": [5.89, 2.85, 2.2], "O55": [0.25, 5.38, -0.44], "O57": [3.52, 7.67, 9.63], "O63": [6.95, 0.51, 8.95], "O64": [1.07, 7.47, 8.67], "O66": [0.33, 2.75, 0.09], "O67": [3.92, 1.1, 2.52], "O71": [7.56, 3.15, 7.43], "O72": [5.39, 5.49, 8.71], "O74": [2.65, 5.11, 8.66], "O75": [1.18, 10.28, 8.59], "O76": [4.49, 2.51, 8.15], "O77": [8.8, 3.19, 9.77], "O80": [6.91, 8.3, 9.59], "O83": [6.23, 10.28, 3.37], "O86": [5.92, 1.15, 6.35], "O87": [4.32, 8.93, 1.7], "O88": [1.33, 7.82, 0.41], "O89": [5.55, 10.98, 0.24], "Zn94": [1.94, 3.81, 0.71], "Zn96": [5.32, 7.06, 9.9], "Zn97": [4.42, 2.52, 6.27], "Zn98": [8.82, 9.64, 2.39], "Zn101": [6.98, 1.37, 2.77], "Zn102": [1.71, 1.49, 9.7], "Zn103": [4.94, 2.08, 0.69], "Te105": [4.1, 9.8, -0.14]}}]}